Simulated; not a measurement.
{"formula": "Bi(HSeO3)(SeO3)", "space_group": "Cc", "property": "phonon spectrum", "method": {"name": "harmonic phonons by finite displacements in r²SCAN+rVV10", "program": "The DFT code for the forces and phonopy 4.13 for the interpolation, with our own scripts for the force constants and sums", "known_error": "In our tests of r²SCAN on insulators without moments, the highest optical frequency at Γ, without any longitudinal shift, was typically 1.3% from the measured one (91 crystals) and the entropy at 298 K 1.2% (62), with nine in ten within about 6 and 4%, but one soft polar mode was 30% too low."}, "notes": ["The force constants are from frozen waves at 10 distinct wavevectors, on a superlattice that is at least 11 Å across.", "The LO–TO splitting is from Born charges and ε∞ found by perturbation theory with r²SCAN.", "The optical frequencies at Γ are without the shift of the longitudinal modes.", "The sums over the modes are given whether or not the crystal survives to each temperature, and leave out anharmonicity and thermal expansion.", "An instability between the calculated wavevectors could be missed, as could a weak one to a uniform strain.", "The Debye temperature is that of a Debye spectrum with the same mean frequency, and can lie far from the usual one, which rests on the sound waves.", "Wavevectors q are in the reciprocal axes of the conventional cell. After ≡ comes the shortest equivalent one.", "The vibrations are calculated without spin–orbit coupling, which can shift them with such heavy atoms.", "The remaining notes are on the crystal's structure and ground state.", "Without spin–orbit coupling, a wide gap in r²SCAN+rVV10 of an oxide of Bi is typically within about 10% of the measured edge of absorption.", "With spin–orbit coupling a gap in r²SCAN+rVV10 is usually too narrow, so it needn't be nearer the real one than the gap without."], "caution": "Some of these results are doubtful; see the notes after them.", "values": {"has_imaginary_modes": null, "highest_frequency_cm-1": 3185, "optical_frequencies_at_gamma_cm-1": [22, 28, 44, 59, 79, 83, 91, 93, 97, 110, 118, 119, 122, 123, 138, 148, 163, 172, 175, 186, 191, 212, 214, 256, 258, 320, 333, 341, 351, 351, 370, 381, 386, 396, 400, 444, 444, 506, 519, 642, 672, 679, 686, 698, 701, 714, 715, 781, 784, 810, 821, 841, 855, 1254, 1255, 3129, 3178], "highest_longitudinal_frequency_at_gamma_cm-1": 3185, "frequencies_at_zone_boundary_cm-1": {"q = (0, 0, 1/2)": [15, 15, 21, 21, 32, 32, 70, 70, 86, 86, 93, 93, 116, 116, 122, 122, 132, 132, 155, 155, 176, 176, 195, 195, 213, 213, 257, 257, 334, 334, 349, 349, 367, 367, 385, 385, 399, 399, 445, 445, 518, 518, 672, 672, 686, 686, 699, 699, 715, 715, 784, 784, 821, 821, 855, 855, 1255, 1255, 3178, 3178], "q = (1, 0, 0) ≡ (0, 1, 0)": [30, 35, 45, 58, 62, 67, 74, 75, 80, 81, 98, 100, 121, 123, 129, 135, 152, 160, 168, 169, 174, 180, 188, 189, 197, 203, 209, 214, 285, 289, 329, 330, 360, 362, 378, 387, 416, 417, 465, 467, 523, 523, 648, 653, 672, 675, 708, 709, 727, 728, 787, 789, 835, 837, 845, 850, 1251, 1251, 3121, 3125], "q = (1, 0, 1/2)": [33, 33, 51, 51, 64, 64, 76, 76, 80, 80, 99, 99, 122, 122, 132, 132, 155, 155, 168, 168, 178, 178, 189, 189, 202, 202, 210, 210, 287, 287, 329, 329, 361, 361, 383, 383, 416, 416, 466, 466, 523, 523, 650, 650, 674, 674, 708, 708, 728, 728, 788, 788, 836, 836, 847, 847, 1251, 1251, 3123, 3123], "q = (1/2, 1/2, 0)": [34, 44, 54, 54, 55, 62, 69, 82, 98, 99, 103, 110, 116, 121, 132, 134, 141, 146, 161, 164, 176, 180, 186, 196, 217, 222, 231, 234, 296, 298, 324, 327, 357, 366, 382, 396, 413, 430, 454, 455, 502, 517, 648, 651, 654, 657, 712, 716, 771, 778, 788, 808, 824, 828, 840, 855, 1252, 1253, 3125, 3132], "q = (1/2, 1/2, 1/2)": [39, 44, 48, 56, 58, 63, 67, 81, 95, 100, 106, 110, 116, 122, 132, 136, 139, 147, 160, 165, 177, 179, 189, 195, 213, 223, 231, 235, 296, 299, 324, 327, 357, 366, 382, 397, 413, 430, 454, 455, 502, 517, 647, 652, 655, 656, 711, 717, 768, 784, 786, 808, 824, 828, 840, 855, 1252, 1253, 3125, 3132]}, "dispersion_cm-1": {"(ζ, 0, 0)": {"ζ = 0": [0, 0, 0, 22, 28, 44, 61, 81, 83, 91, 97, 110, 115, 118, 119, 123, 126, 139, 163, 172, 175, 185, 186, 200, 212, 218, 257, 258, 323, 333, 341, 351, 370, 376, 386, 387, 396, 407, 444, 444, 509, 519, 642, 672, 680, 686, 701, 713, 714, 766, 784, 805, 821, 832, 855, 870, 1254, 1255, 3138, 3178], "ζ = 1/2": [37, 42, 49, 54, 63, 65, 76, 79, 100, 106, 111, 111, 122, 124, 131, 139, 145, 146, 155, 159, 172, 174, 185, 188, 219, 223, 237, 239, 295, 296, 324, 326, 363, 367, 384, 394, 420, 422, 458, 458, 507, 507, 645, 650, 654, 658, 716, 718, 772, 776, 797, 798, 827, 830, 846, 861, 1252, 1252, 3129, 3130], "ζ = 1": [30, 35, 45, 58, 62, 67, 74, 75, 80, 81, 98, 100, 121, 123, 129, 135, 152, 160, 168, 169, 174, 180, 188, 189, 197, 203, 209, 214, 285, 289, 329, 330, 360, 362, 378, 387, 416, 417, 465, 467, 523, 523, 648, 653, 672, 675, 708, 709, 727, 728, 787, 789, 835, 837, 845, 850, 1251, 1251, 3121, 3125]}, "(0, ζ, 0)": {"ζ = 0": [0, 0, 0, 22, 28, 44, 59, 79, 84, 92, 93, 99, 116, 118, 120, 122, 128, 138, 148, 163, 172, 175, 186, 191, 214, 222, 256, 258, 320, 333, 341, 351, 351, 373, 381, 387, 400, 401, 444, 463, 506, 537, 642, 679, 686, 698, 700, 712, 715, 724, 781, 784, 810, 827, 841, 856, 1253, 1258, 3129, 3179], "ζ = 1/2": [25, 34, 37, 46, 61, 65, 69, 80, 83, 87, 103, 111, 117, 121, 126, 130, 136, 145, 155, 158, 168, 170, 181, 188, 203, 215, 233, 237, 301, 304, 333, 335, 358, 361, 381, 388, 406, 411, 460, 465, 522, 529, 646, 662, 684, 695, 704, 706, 719, 722, 784, 785, 828, 836, 840, 849, 1253, 1253, 3125, 3136], "ζ = 1": [30, 35, 45, 58, 62, 67, 74, 75, 80, 81, 98, 100, 121, 123, 129, 135, 152, 160, 168, 169, 174, 180, 188, 189, 197, 203, 209, 214, 285, 289, 329, 330, 360, 362, 378, 387, 416, 417, 465, 467, 523, 523, 648, 653, 672, 675, 708, 709, 727, 728, 787, 789, 835, 837, 845, 850, 1251, 1251, 3121, 3125]}, "(0, 0, ζ)": {"ζ = 0": [0, 0, 0, 23, 28, 44, 60, 79, 83, 91, 93, 97, 110, 118, 119, 123, 125, 138, 150, 163, 175, 176, 186, 201, 212, 214, 256, 258, 333, 335, 347, 351, 364, 370, 385, 386, 396, 401, 444, 446, 518, 519, 672, 672, 686, 686, 698, 701, 713, 717, 784, 784, 821, 821, 855, 855, 1255, 1255, 3178, 3178], "ζ = 1/4*": [8, 12, 17, 22, 26, 41, 63, 78, 81, 91, 93, 95, 112, 118, 120, 124, 126, 136, 151, 160, 176, 176, 189, 200, 212, 214, 257, 258, 333, 335, 347, 350, 365, 369, 385, 386, 397, 400, 445, 446, 518, 518, 672, 672, 686, 686, 699, 700, 714, 716, 784, 784, 821, 821, 855, 855, 1255, 1255, 3178, 3178], "ζ = 1/2": [15, 15, 21, 21, 32, 32, 70, 70, 86, 86, 93, 93, 116, 116, 122, 122, 132, 132, 155, 155, 176, 176, 195, 195, 213, 213, 257, 257, 334, 334, 349, 349, 367, 367, 385, 385, 399, 399, 445, 445, 518, 518, 672, 672, 686, 686, 699, 699, 715, 715, 784, 784, 821, 821, 855, 855, 1255, 1255, 3178, 3178]}}, "density_of_states": {"bin_width_cm-1": 200, "percent_of_modes": [40, 20, 10, 16, 7, 0, 3, 0, 0, 0, 0, 0, 0, 0, 0, 3]}, "mean_frequency_cm-1": 473, "mean_frequency_by_element_cm-1": {"Bi": 96, "H": 1640, "Se": 249, "O": 416}, "debye_temperature_of_the_mean_frequency_K": 907, "widest_gap_cm-1": 1863, "branch_groups": [{"branches": 28, "range_cm-1": [0, 258], "kinetic_energy_percent": {"O": 48, "Se": 31, "Bi": 21}}, {"branches": 10, "range_cm-1": [285, 430], "kinetic_energy_percent": {"O": 88, "Se": 10}}, {"branches": 2, "range_cm-1": [444, 468], "kinetic_energy_percent": {"O": 78, "Se": 20}}, {"branches": 2, "range_cm-1": [502, 537], "kinetic_energy_percent": {"O": 84, "Se": 14}}, {"branches": 14, "range_cm-1": [642, 870], "kinetic_energy_percent": {"O": 74, "H": 14, "Se": 12}}, {"branches": 2, "range_cm-1": [1251, 1258], "kinetic_energy_percent": {"H": 93}}, {"branches": 2, "range_cm-1": [3121, 3185], "kinetic_energy_percent": {"H": 94}}], "zero_point_energy_meV_per_atom": 88.0, "vibrational_free_energy_meV_per_atom": {"50 K": 87, "100 K": 84, "200 K": 71, "298 K": 51, "600 K": -44, "1000 K": -223}, "vibrational_entropy_J_per_K_mol_atoms": {"50 K": 3.2, "100 K": 8.2, "200 K": 16.5, "298 K": 23.0, "600 K": 37.0, "1000 K": 48.6}, "isochoric_heat_capacity_J_per_K_mol_atoms": {"50 K": 5.0, "100 K": 9.4, "200 K": 14.7, "298 K": 17.8, "600 K": 21.8, "1000 K": 23.4}, "isochoric_specific_heat_at_298_K_J_per_g_K": 0.383, "mean_on_site_force_constant_N_per_m": {"Bi": 183, "H": 223, "Se": 530, "O": 249}, "rms_displacement_along_one_axis_at_298_K_Å": null, "rms_displacement_along_one_axis_at_0_K_Å": null, "rms_displacement_by_axis_at_298_K_Å": null}, "structure": {"cell": {"a": 5.585, "b": 6.73, "c": 15.044, "beta": 90.17}, "sites": [["Bi", "4a", 0, 0.2058, 0], ["H", "4a", -0.0855, -0.1336, 0.7089], ["Se", "4a", 0.4789, 0.1176, 0.1334], ["Se", "4a", 0.4879, 0.2472, 0.8471], ["O", "4a", 0.2166, 0.153, 0.4047], ["O", "4a", 0.2423, 0.2562, 0.6289], ["O", "4a", 0.2517, 0.3504, 0.9012], ["O", "4a", 0.2737, 0.2976, 0.1124], ["O", "4a", 0.4689, 0.0258, 0.0249], ["O", "4a", 0.5017, 0.4244, 0.7607]], "relaxed_in": "r²SCAN+rVV10", "starting_structure": "a calculated one from the Materials Project"}, "ground_state": {"method": "r²SCAN+rVV10", "program": "dft", "energy_above_hull_meV_per_atom": 7, "magnetic_order": "none"}, "notes_on_the_results": {"notes": ["No mode is imaginary at the wavevectors that were calculated. Between them the interpolation dips to 8i cm⁻¹ in a few modes, which is probably its own error.", "The zone's boundary is listed only where a wave doubles the cell. The softest mode there has 49% of its kinetic energy on Bi, 31% on Se and 20% on O, and moves the atoms mostly along b.", "The displacements are unsettled and may be far off, and the sums at 50 to 200 K are less sure than the rest, since they rest on the longest waves, which the interpolation makes too soft.", "A mode at Γ or on the zone's boundary is too soft, beside the calculation's noise, to be sure of its frequency or that it's real.", "The dispersion's lines are in the reciprocal axes of the conventional cell, and run from Γ up to the wave that doubles the primitive cell. A point with * is interpolated, which is least sure for the lowest branches, and can make a real mode imaginary. At ζ = 0 the longitudinal modes have their shift for that direction. Here the interpolation may well make the lowest modes too soft."]}, "run_times": {"this_property": ["r²SCAN+rVV10 single point (20 atoms, 64 k-points): 25 s on 4 vCPUs (AMD EPYC).", "r²SCAN+rVV10 single point, 390 runs: from 8 s (20 atoms, 64 k-points) to 3.8 min (80 atoms, 16 k-points) on 16 vCPUs, summing to 2.9 h.", "r²SCAN DFPT permittivity and Born charges with their ground state (20 atoms, 32 k-points, further k-points of its own for the field's response): 27 s on 16 vCPUs (AMD EPYC).", "phonopy, phonon spectrum and thermal properties from given force constants (20 atoms): 7 s on 4 vCPUs (AMD EPYC).", "phonopy, phonon density of states from given force constants (20 atoms): 3 s on 4 vCPUs (AMD EPYC).", "phonopy, phonon dispersion from given force constants (20 atoms): 2 s on 4 vCPUs (AMD EPYC).", "Together these used 47 vCPU-hours."]}}